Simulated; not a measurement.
{"formula": "CsTcH2F8", "space_group": "P-1", "property": "magnetic ground state among collinear orders", "method": {"name": "r²SCAN", "program": "dft", "known_error": "On insulators without a U in our tests, it told rightly whether a magnet has a net moment or is an antiferromagnet in 124 of 135, missed measured ordered moments by 0.4 μB on average, and gave an order to 9 of 22 that really have none. Its competing phases and elements may have used any of our builds. Put on one zero, their energies agreed within 0.13 meV per atom in nine of ten, but about one magnetic run in fifty ended in another state."}, "notes": ["The moments are spins alone, and a site's is that within a sphere whose radius is about 0.4 of its atom's shortest bond. That holds only a third to three quarters of a 4d or 5d ion's spin.", "A label such as F2 counts that element's sites, in the structure's order."], "caution": "Some of these results are doubtful; see the notes after them.", "values": {"magnetic_order": "ferromagnetic", "kind_of_order_is_decided_in_this_method": false, "net_moment_μB_per_formula_unit": 2.0, "magnetisation_T": 0.13, "site_moments_μB": {"Tc": 1.08, "F2": 0.04, "F1": 0.04, "F3": 0.07}, "list_of_orders": [{"order": "spins opposed in all of the Tc–Tc pairs at 5.12 Å, none at 5.60 Å and none at 7.34 Å", "energy_meV_per_magnetic_atom": -0.2}, {"order": "spins opposed in all of the Tc–Tc pairs at 5.12 Å, none at 5.60 Å and all at 7.34 Å", "energy_meV_per_magnetic_atom": -0.1}, {"order": "parallel spins", "energy_meV_per_magnetic_atom": 0}, {"order": "spins opposed in none of the Tc–Tc pairs at 5.12 Å, none at 5.60 Å and all at 7.34 Å", "energy_meV_per_magnetic_atom": 0.0}]}, "structure": {"cell": {"a": 5.6, "b": 5.123, "c": 7.974, "alpha": 87.57, "beta": 117.34, "gamma": 112.22}, "sites": [["Cs", "1a", 0, 0, 0], ["Tc", "1g", 0, -0.5, 0.5], ["H", "2i", 0.4465, 0.3057, 0.8259], ["F", "2i", 0.1406, 0.4271, 0.3455], ["F", "2i", 0.3615, 0.7959, 0.6491], ["F", "2i", 0.1343, 0.2418, 0.6646], ["F", "2i", 0.3733, 0.6606, 1.0604]], "relaxed_in": "r²SCAN", "starting_structure": "a calculated one from the Alexandria database"}, "ground_state": {"method": "r²SCAN", "program": "dft", "energy_above_hull_meV_per_atom": 0}, "notes_on_the_results": {"notes": ["By their coarse meshes of k-points, the list's energies can be several meV off.", "The lowest orders that were compared lie within 1 meV per magnetic atom of each other, so in this method the crystal would order only below about 10 K, if at all, unless other pairs of spins couple more strongly.", "The magnetic order is undecided, since the lowest states are too close to rank with confidence. One of them has opposed spins and no net moment, and the values are for another.", "No state is clearly lower than this one, of those found from 13 collinear starts. The list's distances and energies, per Tc, are from rougher runs with fewer k-points, on the structure relaxed from parallel spins. With the full k-points, and relaxed only where that promised a gain, the best other state lies 0.1 meV per Tc lower. That is so slight that parallel spins are shown by convention. In the rougher runs, an opposed order at +0.1 meV per Tc has a gap in r²SCAN that is 0.06 eV wider than parallel spins'. The list leaves out further states, from +0.1 up.", "Without a U, the gap in r²SCAN of a compound with moments on an open d shell can be several times too narrow."]}}